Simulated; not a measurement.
{"formula": "LaAgSbF", "space_group": "P4/nmm", "property": "spin–orbit splittings at the band edges", "method": {"name": "r²SCAN with spin–orbit coupling", "program": "dft", "known_error": "In our tests on 11 semiconductors with no atom heavier than tellurium, r²SCAN's split-off energies were typically 5% under the measured ones (in Carrier and Wei, arXiv:cond-mat/0403409), while its gaps are usually too narrow, and its spin splittings have had only one test against measurement (Sakano et al., arXiv:1205.3005)."}, "notes": ["The bands, and so the gap, were made self-consistent with spin–orbit coupling, with no atom moved.", "The remaining notes are on the crystal's structure and ground state.", "r²SCAN puts Cu's and Ag's filled d levels too high, so such a compound's gap is typically 0.6 to 1.1 eV too narrow, and can close."], "values": {"r²SCAN_gap_without_the_coupling_eV": 0.1, "r²SCAN_gap_with_the_coupling_eV": 0.0}, "structure": {"origin_choice": 2, "cell": {"a": 4.298, "c": 9.291}, "sites": [["La", "2c", 0.25, 0.25, 0.3374], ["Ag", "2a", 0.75, 0.25, 0], ["Sb", "2c", 0.25, 0.25, 0.797], ["F", "2b", 0.75, 0.25, 0.5]], "relaxed_in": "r²SCAN", "starting_structure": "a calculated one from the Alexandria database"}, "ground_state": {"method": "r²SCAN", "program": "dft", "energy_above_hull_meV_per_atom": 54, "magnetic_order": "none"}, "notes_on_the_results": {"notes": ["With the coupling any gap is under 0.05 eV in this functional, so there are no band edges to tell of."]}, "run_times": {"this_property": ["r²SCAN+SOC single point with band energies (8 atoms, 192 k-points, with a search for the band edges over many further k-points): 12 s on 16 vCPUs (AMD EPYC)."]}}